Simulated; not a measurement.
{"fragment": "I", "formula": "I", "covered_by": "Nb*, 26 in the cell, or 16.9 a nm²", "face": "NbSi₂(10-12)", "about": "Part of a network of reactions for the thermal atomic layer deposition of NbSi2 on itself. The slab was cut from the crystal at rev-vdW-DF2's lattice (a = 4.810, c = 6.607 Å), and is 7.6 Å thick, with its lowest 52% of atoms held and Si outermost. In rev-vdW-DF2 it had the lowest surface energy, by only 1 to 3%, of 24 endings of 6 low-index faces that aren't polar, each in its smallest cell, at chemical potentials midway between those of the film's equilibria with its two neighbouring solids. In rev-vdW-DF2's tests of this slab with Cl, CO and an adatom, a finer k-mesh than the energies' moved an energy of adsorption by up to 0.006 eV (0.5%), a wider cell (where the site was the same) by 0.01 eV (1.0%), and more held layers by 0.03 eV (2.5%), where the percentages are of those energies' mean size.", "method": "Plane-wave PAW DFT in our DFT code. rev-vdW-DF2 made the structures and vibrations, from starts that learned potentials proposed, and r²SCAN+rVV10, optB88-vdW and RPBE are single points on those structures. optB88-vdW is close kin to rev-vdW-DF2, so their agreement shows little. RPBE has no dispersion, so it binds large fragments too weakly, to the slab and to each other. A star marks what is adsorbed. Energies are electronic, with no zero-point energy unless they say so. PET-MAD ran with D3 dispersion. The slab is Nb27Si60, with its lowest 45 atoms held, in a cell of 1.53 nm² by 25 Å, with a dipole correction. Its k-mesh is 2×2 shifted for structures and 3×3 shifted for energies, which are extrapolated from a Gaussian smearing of 0.2 eV. Each energy had a search for lower electronic states. rev-vdW-DF2's also tested for a magnet, and the other methods have spin only where it found one. In a bond or a structure the slab's atoms are marked (s) and the layer's (l), and z is from the slab's highest atom under the layer alone. Atoms count as bonded within 1.22 times the sum of their covalent radii plus 0.1 Å, and hollows of different stacking aren't told apart. Wavenumbers are with the slab held still, so by the reduced mass the stretch of a bond to one of its atoms is too low, by up to about half where that atom is much the lighter. The layer is held still too, so the stretch of a heavy atom's bond to one of its light atoms can be several times too low. The layer serves as the surface. Its atoms stay near their places in the lowest arrangement found in which all touch the slab, and none of the slab's moves by over about 1.8 Å. Each energy is taken against that layer alone. Whatever the equation names is added to the whole layer. Whether such a layer would form, or last at a process's temperature, isn't tested here.", "the_layer_alone_in_rev-vdW-DF2": {"copies_by_their_bonds": {"Nb to 1 Si": 9, "Nb to 1 Nb and 2 Si": 4, "Nb to 2 Nb and 5 Si": 3, "Nb to 1 Nb and 3 Si": 3, "Nb to 3 Nb and 4 Si": 3, "Nb to 2 Nb and 3 Si": 2, "Nb to 1 Nb and 1 Si": 1, "Nb to 2 Nb and 4 Si": 1}, "contacts_of_bonding_length_between_copies": {"Nb–Nb": 82}, "it_rebuilds_the_face": "It moves atoms of the slab by up to about 1.8 Å."}, "known_errors": ["Against 9 binding energies of H, O and small molecules on Ru, Rh and Ir, derived from measurements, the mean absolute error was 0.33 eV (29% of the mean size) in rev-vdW-DF2, 0.49 (43%) in r²SCAN+rVV10, 0.33 (29%) in optB88-vdW and 0.29 (25%) in RPBE. In rev-vdW-DF2, all of them were too strong. RPBE's error is mostly that of NH₃ and two alkanes, which it binds too weakly or not at all. In rev-vdW-DF2, 7 differences between them of over 0.2 eV (0.61 on average) were 25% off, and 100% had the right sign. So rev-vdW-DF2 missed our pass mark (0.2 eV and 25%, with differences under 50% off and 85% right in sign). Trends between faces are barely tested. No measured case had a halogen, a precursor or a large ligand, or was on Mo or a compound.", "That check is of clean faces. Among spectators only two values were checked, water's binding among O on Ru and CO's barrier to burning among O on Rh (with 0.44 of a layer, against the measured 0.5), and the mean absolute error was 0.18 eV (20% of the mean size) in rev-vdW-DF2, 0.33 (37%) in r²SCAN+rVV10, 0.18 (21%) in optB88-vdW and 0.27 (30%) in RPBE. These are too few for a pass.", "A lower arrangement may exist. A fragment that is no step's reactant has seldom had such a start.", "Of 161 random states and tops on covered faces, a search twice as long from another seed found one lower by over 0.1 eV for 29 (18%), by 1.12 eV at most, and only a higher one for 25. It found one for 1 of the 2 that had none.", "In 14 random cases with no spin in the narrower cells, VASP's r²SCAN+rVV10 gave the saddles' heights over their two ends within 0.008 eV of this program's on average (1.0% of their mean size), and 0.04 eV at worst."], "search": "The learned potential PET-MAD relaxed 32 starts. Another learned potential relaxed the lowest again, with more starts. DFT relaxed 5 of the proposed structures.", "reaction": "I(g) → I*", "its_energy_eV": {"covered": {"rev-vdW-DF2": -4.22, "r²SCAN+rVV10": -4.49, "optB88-vdW": -4.22, "RPBE": -3.71, "range": "0.78 eV, 19% of their mean size (0.27 eV without RPBE)", "signs": "agree"}, "clean": {"rev-vdW-DF2": -2.82, "r²SCAN+rVV10": -2.89, "optB88-vdW": -2.77, "RPBE": -2.25}}, "rise_from_the_clean_face_eV": {"rev-vdW-DF2": -1.4, "r²SCAN+rVV10": -1.61, "optB88-vdW": -1.45, "RPBE": -1.46, "range": "0.21 eV, 14% of their mean size (0.21 eV without RPBE)", "signs": "agree"}, "in_rev-vdW-DF2": {"bonded": "I to 3 Nb", "bonded_on_the_clean_face": "I to 1 Nb and 1 Si", "bonds_to_the_slab_Å": {"I1–Nb(l)": [2.93, 2.99, 3.05]}, "bader_charge_e": -0.57, "work_function_eV": {"the_layer_alone": 4.13, "with_it": 4.22}, "wavenumbers_cm-1": "35 63 107", "structure_Å": "I1 0.00 0.00 4.10; Nb(l) -1.25 -2.09 2.26; Nb(l) 1.80 1.35 2.13; Nb(l) 1.55 -1.44 2.08"}, "doubts": ["Some of these results are doubtful; see the notes after them."], "notes_on_the_results": {"doubts": ["I* moves distant atoms of the slab or the layer by up to 1.39 Å, so its energy may include a change of the face itself.", "The layer itself may not last. In rev-vdW-DF2 a structure of it in which one of the slab's atoms left its site lay 1.15 eV lower, and was set aside."]}, "run_times": ["a search for a fragment's layers with the learned potential PET-MAD (117 atoms): 2,998 s on 16 vCPUs (AMD EPYC).", "anneals by molecular dynamics, and relaxations with a learned potential, and not DFT (113 atoms): 100 s on one shared H100.", "relaxations with a learned potential, and not DFT, 2 runs (113 to 114 atoms): 2 to 3 s each on one shared H100.", "rev-vdW-DF2 relaxation of a slab in our DFT code, 10 runs (113 to 114 atoms): 81 to 406 s each on 16 vCPUs (AMD EPYC, Intel Xeon).", "rev-vdW-DF2 single point on a slab in our DFT code, with a search for lower electronic states, 6 runs (113 to 114 atoms): 28 to 382 s each on 16 vCPUs (AMD EPYC, Intel Xeon).", "a search for a fragment's poses with the learned potential PET-MAD (114 atoms): 182 s on 16 vCPUs (AMD EPYC).", "r²SCAN+rVV10 single point on a slab in our DFT code, with a search for lower electronic states, 3 runs (113 to 114 atoms): 186 to 469 s each on 16 vCPUs (AMD EPYC, Intel Xeon).", "optB88-vdW single point on a slab in our DFT code, with a search for lower electronic states, 3 runs (113 to 114 atoms): 58 to 64 s each on 16 vCPUs (AMD EPYC).", "RPBE single point on a slab in our DFT code, with a search for lower electronic states, 3 runs (113 to 114 atoms): 59 to 126 s each on 16 vCPUs (AMD EPYC, Intel Xeon).", "rev-vdW-DF2 force constants of an adsorbate by finite differences in our DFT code (114 atoms): 106 s on 16 vCPUs (AMD EPYC)."]}